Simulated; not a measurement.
{"formula": "LiFePO4", "space_group": "Pnma", "property": "the electronic permittivity and Born charges in a chosen functional, on the same structure", "method": {"name": "the electrons' response, starting from the crystal as relaxed in r²SCAN+U (U = 2.5 eV on Fe)", "program": "our DFT code", "settings": {"functional": "hse06"}, "run_in": "HSE06", "as_run": ["Our DFT code calculated the response to a field by perturbation theory in HSE06, on the structure from r²SCAN+U, in its magnetic order."], "by_quantity": ["birefringence: HSE06, on the structure from r²SCAN+U, of the electrons alone, at long wavelengths; in size", "electronic permittivity: HSE06, on the structure from r²SCAN+U", "refractive index: HSE06, on the structure from r²SCAN+U, of the electrons alone, at long wavelengths"], "in_general": "Perturbation theory in the chosen functional, with no U, gives the electrons' response to a uniform field, with local fields and exchange and correlation. The structure and magnetic order stay the ground state's, so a difference between functionals is the electrons' alone. Against about 20 crystals' measurements, the mean permittivity in PBEsol was typically 10% high, in r²SCAN 4% high and in HSE06 2% off, more at narrow gaps. Our DFT code, or in a repeat VASP, gives the permittivity and the Born charges, and our own scripts impose the crystal's symmetry and the charges' sum rule, and take square roots for the indices."}, "values": {"electronic_permittivity_in_HSE06": 2.91, "refractive_index_in_HSE06": 1.706, "birefringence_in_HSE06": 0.01}, "structure": {"cell": {"a": 10.317, "b": 6.009, "c": 4.688}, "sites": [["Li", "4a", 0, 0, 0], ["Fe", "4c", 0.2186, 0.25, 0.4716], ["P", "4c", 0.4063, 0.25, 0.9169], ["O", "4c", 0.044, 0.25, 0.7102], ["O", "4c", 0.4051, 0.25, 0.2419], ["O", "8d", 0.1651, 0.5462, 0.2843]], "relaxed_in": "r²SCAN+U (U = 2.5 eV on Fe)", "starting_structure": "a measured one from the Crystallography Open Database"}, "notes_on_the_results": {"notes": ["Our DFT code calculated the response to a field by perturbation theory in HSE06, on the structure from r²SCAN+U, in its magnetic order.", "Electronic permittivity ε∞, with the ions held: 2.91 along a, 2.93 along b and 2.90 along c, with a mean of 2.91. Well below the gap and above the vibrations, the mean gives a refractive index of 1.706, and the birefringence is 0.010.", "Born charges in e, as means over directions: Li +1.12 (principal values +0.85, +1.17 and +1.35), Fe +2.38 (principal values +2.07, +2.48 and +2.59), P +3.47, O1 −1.70 (principal values −2.41, −1.40 and −1.29), O2 −1.66 (principal values −2.39, −1.36 and −1.22), O3 −1.81 (principal values −2.55, −1.67 and −1.20)."]}, "run_times": {"this_calculation": ["Our DFT code, HSE06 single point (28 atoms, 12 k-points, spin-polarised): 2.2 min on 16 vCPUs (AMD EPYC).", "Our DFT code, HSE06 DFPT permittivity and Born charges with their ground state (28 atoms, 12 k-points, spin-polarised): 8.9 min on 32 vCPUs (AMD EPYC).", "Together these used 5.3 vCPU-hours."]}}